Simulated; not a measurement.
{"title": "On α-AlF₃(01-12) at its sixfold site, AlH(CH₃)₂ hands one H to one Al atom, and leaves with one of the surface's halogen atoms", "sort": "barrier of a ligand exchange", "process": "A model of a step in thermal atomic layer etching. Materials and reagents are varied systematically, so this pair needn't be a known or workable etch.", "equation": "F* + AlH(CH₃)₂ → H* + AlF(CH₃)₂", "notation": "A star marks what is bound to the surface. Each gas is the one written molecule, though some would condense or form dimers, as those of Al and Ga do strongly.", "surface": "α-AlF₃(01-12) at its sixfold site. The reacting atom is one of the top Al atoms, chosen for its bonds to F. It starts with 6 F as neighbours, of which 1 F is terminal. Only paths that hand the ligand to that atom were searched.", "series": [{"series": "On fluorides and fluorinated surfaces, AlH(CH₃)₂ hands one H to a metal atom, and leaves with one of the surface's halogen atoms", "what_changes": "the surface", "here": "α-AlF₃(01-12) at its sixfold site"}, {"series": "On surfaces of AlF₃, AlH(CH₃)₂ hands one H to a metal atom, and leaves with one of the surface's halogen atoms", "what_changes": "the face or the site", "here": "α-AlF₃(01-12) at its sixfold site"}, {"series": "On α-AlF₃(01-12) at its sixfold site, a reagent hands one H to one Al atom, and leaves with one of the surface's halogen atoms", "what_changes": "the reagent", "here": "AlH(CH₃)₂"}, {"series": "On α-AlF₃(01-12) at its sixfold site, Al(CH₃)₂L hands one L to one Al atom, and leaves with one of the surface's halogen atoms", "what_changes": "the ligand L", "here": "H"}], "method": {"slab": "The slab was cut from the crystal, at r²SCAN+rVV10's lattice, as a stoichiometric and nonpolar one whose ending the learned potential PET-MAD chose. Both its sides were relaxed in r²SCAN+rVV10 before its lowest atoms were held. For this record DFT relaxed all but the 56 held atoms of the slab's 192 (Al₄₈F₁₄₄), in a periodic cell of 13.87 by 13.87 Å at 88° (1.92 nm²) that is 27.5 Å high.", "dft": "Plane-wave PAW DFT, with a cutoff of 570 eV (around which the plane waves fade out), the Γ point alone, Gaussian smearing of 0.02 eV and a dipole correction. Each gas is one molecule in a box, at the same cutoff. Structures were converged on r²SCAN+rVV10's own forces, to 0.03 eV/Å unless a doubt says otherwise, by our optimiser, in which a learned potential only chooses the next point. Each energy is then a single point with a search for lower electronic states, magnetic ones included. The values in HSE06-D3(BJ), rev-vdW-DF2, RPBE and ωB97M-V are such single points on r²SCAN+rVV10's structures, and not those methods' own minima or saddles. RPBE has no dispersion term, so can put a state that dispersion binds, as it does a large adsorbed molecule, far too high.", "search": "Paths were searched with the potential PET-MAD (PET-MAD-S 1.6, learned from r²SCAN without spin), with D3(BJ) added. From 15 choices of reacting atoms it relaxed 305 poses with the bonds half made, tried to climb from 62 of them to saddles, and drove the bonds from 20 other starts, and found 43 paths, repeats included. The choices were of these sorts: Al goes to a terminal F of the same Al atom; Al goes to a bridging F of the same Al atom; Al goes to a bridging F that isn't bonded to that Al atom; Al goes to a terminal F that isn't bonded to that Al atom. 5 of the lowest paths were then tried in DFT. The record gives one that runs downhill from the gas if there is one, and otherwise the lowest, preferring those without side reactions. Each saddle has a negative curvature in DFT, and was followed down on both sides. A lower path, or another reaction altogether, may exist. Any barrier between the gas and the path's start wasn't searched for in DFT. Where a path's products lie above its saddle, it was ranked mostly by their energy in the potential. The potential also searched for deeper bound states, from about 30 starts in which the ligand had already passed. In r²SCAN+rVV10, none had a rise to the products over 0.1 eV above the path's largest.", "zero_point_terms": "They are harmonic, from the vibrations of 17 atoms at and around the reacting bonds, with all the others held.", "warnings": "The optimiser's points go through the program's interface for dynamics, which can warn of a trajectory's energy whenever the search jumps to an unrelated structure. A real change of electronic state at a given structure shows against its single point, and is then listed as a doubt."}, "known_errors": ["This sort missed our check against the temperatures at which chlorosilanes begin to exchange Cl for F on fluoride powders, which tests only an order. Over 14 cases, the path's highest point over the free reagent in r²SCAN+rVV10 put 16 of 22 like pairs (73%) in the measured order, where the mark was 75% and chance gives 50%. No other reagent or sort of surface was tested. Si(CH₃)₄, which doesn't react, lay above SiCl₄ on 5 of the 5 fluorides that have both values, where the mark was 5 of 6. No single step's measured barrier was found.", "A search with twice the effort and another seed led DFT to a highest saddle or a product over 0.1 eV lower in 8 of 28 repeated cases (by up to 1.19 eV), and to another sort of outcome in 3. On bare oxides alone, it found a lower one in 4 of 7. A finer k-mesh changed 14 cases' energies by 0.003 eV on average (0.4% of their mean size), and by at most 0.01.", "Molecules and crystals passed our check of the changes between like cases, against measured or tabulated enthalpies, which include the vibrations that these energies lack. r²SCAN+rVV10's mean errors, with their shares of the enthalpies' mean size, were 0.17 eV (5%) for 19 sublimations of halides, 0.10 eV (9%) for 13 gaseous dimers and adducts, 0.31 eV (33%) for 9 gas reactions that each exchange two to four F for Cl (half of it from InF₃ alone) and 0.33 eV (35%) for 4 reactions that form gaseous acetylacetonates. In the first two groups its values mostly lie above the enthalpies. On r²SCAN+rVV10's structures the four shares were 4, 8, 50 and 52% in HSE06-D3(BJ); 11, 10, 39 and 46% in rev-vdW-DF2; 43, 42, 41 and 53% in RPBE; 4, 5, 35 and 24% in ωB97M-V.", "Energies are electronic ones, extrapolated to no smearing, with no zero-point, thermal or entropy terms and no spin–orbit coupling. They hold for this slab and coverage, and the slab's size wasn't varied for this case."], "doubts": ["Some of these results are doubtful; see the notes after them."], "reacting_bonds": {"site_and_mechanism": "Al goes to a terminal F of the same Al atom", "bonds_to_form": ["H194–Al18", "Al193–F178"], "bonds_to_break": ["Al193–H194"], "bonds_free_to_break_or_stay": ["F178–Al18"]}, "outcome": "Two saddles were found on the path. The step's largest rise is from the path's end to the products apart.", "values": [{"quantity": "barrier", "definition": "The energy of saddle 1 less that of the path's start. It's the path's largest rise from a minimum to a later saddle.", "eV": {"r²SCAN+rVV10": 1.07, "HSE06-D3(BJ)": 1.06, "rev-vdW-DF2": 1.02, "RPBE": 0.97, "ωB97M-V": 1.07}, "agreement": "The slab's 4 methods with dispersion span 0.05 eV, or 5% of r²SCAN+rVV10's value.", "zero_point_term_to_add_eV": {"r²SCAN+rVV10": -0.04}}, {"quantity": "saddle's energy from the gas", "definition": "The energy of saddle 1 less that of the reactants apart. It's negative where the saddle lies below the gas's level.", "eV": {"r²SCAN+rVV10": -0.76, "HSE06-D3(BJ)": -0.67, "rev-vdW-DF2": -0.51, "RPBE": 0.29, "ωB97M-V": -0.68}, "agreement": "The slab's 4 methods with dispersion agree on the sign, and span 0.25 eV, or 33% of r²SCAN+rVV10's value. RPBE, without dispersion, has the opposite sign to r²SCAN+rVV10.", "zero_point_term_to_add_eV": {"r²SCAN+rVV10": 0.09}}, {"quantity": "reverse barrier", "definition": "The energy of saddle 1 less that of the path's end. It's the largest such rise on the way back from the path's end.", "eV": {"r²SCAN+rVV10": 2.11, "HSE06-D3(BJ)": 2.09, "rev-vdW-DF2": 2.07, "RPBE": 2.04, "ωB97M-V": 2.14}, "agreement": "The slab's 4 methods with dispersion span 0.07 eV, or 3% of r²SCAN+rVV10's value.", "zero_point_term_to_add_eV": {"r²SCAN+rVV10": -0.01}}, {"quantity": "largest rise", "definition": "Each method's own largest rise from one state to a later one, between the reactants and the products, among the states that it calculated. In r²SCAN+rVV10 it's from the path's end to the products apart.", "eV": {"r²SCAN+rVV10": 2.89, "HSE06-D3(BJ)": 2.74, "rev-vdW-DF2": 2.5, "RPBE": 1.64, "ωB97M-V": 2.81}, "agreement": "The slab's 4 methods with dispersion span 0.39 eV, or 13% of r²SCAN+rVV10's value.", "zero_point_term_to_add_eV": {"r²SCAN+rVV10": -0.08}}, {"quantity": "adsorption energy", "definition": "The energy of intermediate 1 less that of the reactants apart. It's negative where the gas binds. That state is a chemically bound adduct, with Al193–F178 formed. Only places near the reacting sites were searched.", "eV": {"r²SCAN+rVV10": -2.55, "HSE06-D3(BJ)": -2.47, "rev-vdW-DF2": -2.28, "RPBE": -1.51, "ωB97M-V": -2.45}, "agreement": "The slab's 4 methods with dispersion agree on the sign, and span 0.27 eV, or 11% of r²SCAN+rVV10's value. RPBE, without dispersion, has the same sign as r²SCAN+rVV10.", "zero_point_term_to_add_eV": {"r²SCAN+rVV10": 0.13}}, {"quantity": "reaction energy", "definition": "The energy of the products apart less that of the reactants apart. It's negative where the step releases energy. The surface after was relaxed from this path's end, and may not be in its lowest form.", "eV": {"r²SCAN+rVV10": 0.02, "HSE06-D3(BJ)": -0.02, "rev-vdW-DF2": -0.08, "RPBE": -0.11, "ωB97M-V": -0.01}, "agreement": "The slab's 4 methods with dispersion lie on both sides of zero, and span 0.10 eV.", "zero_point_term_to_add_eV": {"r²SCAN+rVV10": 0.03}}, {"quantity": "reaction energy before anything leaves", "definition": "The energy of the path's end less that of the reactants apart.", "eV": {"r²SCAN+rVV10": -2.87, "HSE06-D3(BJ)": -2.75, "rev-vdW-DF2": -2.58, "RPBE": -1.75, "ωB97M-V": -2.82}, "agreement": "The slab's 4 methods with dispersion agree on the sign, and span 0.29 eV, or 10% of r²SCAN+rVV10's value. RPBE, without dispersion, has the same sign as r²SCAN+rVV10.", "zero_point_term_to_add_eV": {"r²SCAN+rVV10": 0.11}}, {"quantity": "desorption energy of what leaves", "definition": "The energy of the products apart less that of the path's end. It includes the surface's relaxation afterwards, and no barrier to it was searched for.", "eV": {"r²SCAN+rVV10": 2.89, "HSE06-D3(BJ)": 2.74, "rev-vdW-DF2": 2.5, "RPBE": 1.64, "ωB97M-V": 2.81}, "agreement": "The slab's 4 methods with dispersion agree on the sign, and span 0.39 eV, or 13% of r²SCAN+rVV10's value. RPBE, without dispersion, has the same sign as r²SCAN+rVV10.", "zero_point_term_to_add_eV": {"r²SCAN+rVV10": -0.08}}], "rate_constants": {"about": "log₁₀ of rates in s⁻¹ over one saddle at one site, by harmonic transition-state theory. Each takes its method's energies, and r²SCAN+rVV10's quantum vibrations of the atoms that the zero-point terms cover, with those under 50 cm⁻¹ raised to that. The spread is that of the methods with dispersion. It isn't the whole error, since tunnelling, other paths, anharmonic motion and the other atoms' entropy are left out. None is given where a barrier is too low for the theory, or from a molecule that the method binds by under 3kT. They haven't been checked against measurements, and aren't rates of growth or etching.", "tables": [{"of": "From the path's start over saddle 1. The molecule can desorb instead, so this doesn't rank gases by how readily they react. The products lie above this saddle, so the whole step can be far slower.", "rates": [{"celsius": 150, "log10_per_second": {"r²SCAN+rVV10": 0.7, "HSE06-D3(BJ)": 0.9, "rev-vdW-DF2": 1.3, "RPBE": 1.9, "ωB97M-V": 0.8}, "spread_in_decades": 0.6}, {"celsius": 250, "log10_per_second": {"r²SCAN+rVV10": 3.1, "HSE06-D3(BJ)": 3.3, "rev-vdW-DF2": 3.6, "RPBE": 4.1, "ωB97M-V": 3.2}, "spread_in_decades": 0.5}, {"celsius": 350, "log10_per_second": {"r²SCAN+rVV10": 4.8, "HSE06-D3(BJ)": 4.9, "rev-vdW-DF2": 5.2, "RPBE": 5.6, "ωB97M-V": 4.8}, "spread_in_decades": 0.4}]}, {"of": "Backwards from the path's end over saddle 1. The molecule can desorb instead, so this doesn't rank gases by how readily they react.", "rates": [{"celsius": 150, "log10_per_second": {"r²SCAN+rVV10": -12.2, "HSE06-D3(BJ)": -11.9, "rev-vdW-DF2": -11.6, "RPBE": -11.3, "ωB97M-V": -12.5}, "spread_in_decades": 0.9}, {"celsius": 250, "log10_per_second": {"r²SCAN+rVV10": -7.4, "HSE06-D3(BJ)": -7.2, "rev-vdW-DF2": -7.0, "RPBE": -6.7, "ωB97M-V": -7.6}, "spread_in_decades": 0.6}, {"celsius": 350, "log10_per_second": {"r²SCAN+rVV10": -4.1, "HSE06-D3(BJ)": -3.9, "rev-vdW-DF2": -3.8, "RPBE": -3.5, "ωB97M-V": -4.3}, "spread_in_decades": 0.5}]}]}, "notes": ["The lowest adsorbed complex that was found, at -2.52 eV in r²SCAN+rVV10, is another form of intermediate 1, so no value counts from it.", "The potential also found a route to the products apart with no saddle, whose top it puts at -0.3 eV, so the gas may be able to leave without crossing this one.", "The bond Al193–F178 is already made at the path's start, so the reagent is chemically bound there, and any barrier to that bond's forming is unknown."], "states": {"about": "All of these are r²SCAN+rVV10's, unless a key names another method. An atom's number is its place in the cell, and a bonded neighbour is any atom within about 1.3 times the sum of the covalent radii, which at a saddle can be a mere contact. Energies count from the surface before the step, with any arriving gas far away. An imaginary wavenumber is from DFT's curvature along a direction that the optimiser's model gave, so its size is a lower limit. Stiff vibrations are the harmonic ones above 1300 cm⁻¹, of the atoms around the reacting bonds alone. A slab's gap and edges are those of the whole thin slab at its k-points, surface states and underside included, so they aren't the material's own. Where a molecule has no bound empty level, its LUMO is a state of its box. The dipole is the whole cell's, and is positive where its positive end is on top.", "in_order": [{"state": "the surface before the step", "is": "a minimum", "lengths_Å": {"F178–Al18": 1.66}, "bonded_neighbours_Å": {"Al18": "F178 1.66, F65 1.83, F117 1.84, F105 1.85, F104 1.86, F61 1.90", "F178": "Al18 1.66"}, "bader_charges_e": {"Al18": 2.66, "F178": -0.87}, "gap_eV": {"r²SCAN+rVV10": 6.76, "HSE06-D3(BJ)": 8.19}, "band_edges_from_the_vacuum_eV": {"r²SCAN+rVV10": {"highest_filled": -10.18, "lowest_empty": -3.42}, "HSE06-D3(BJ)": {"highest_filled": -11.36, "lowest_empty": -3.17}}, "dipole_e_Å": 0.0}, {"state": "the arriving gas", "is": "a molecule of AlC₂H₇", "lengths_Å": {"Al193–H194": 1.59}, "bonded_neighbours_Å": {"Al193": "H194 1.59, C199 1.95, C195 1.95", "H194": "Al193 1.59"}, "bader_charges_e": {"Al193": 2.32, "H194": -0.77}, "homo_lumo_gap_eV": {"r²SCAN+rVV10": 5.52, "HSE06-D3(BJ)": 6.16}}, {"state": "the path's start", "is": "a minimum", "energy_eV": -1.84, "lengths_Å": {"H194–Al18": 3.91, "Al193–F178": 1.84, "Al193–H194": 1.58, "F178–Al18": 1.78}, "bonded_neighbours_Å": {"Al18": "F105 1.77, F178 1.78, F65 1.82, F117 1.83, F104 1.83, F61 1.83", "F178": "Al18 1.78, Al193 1.84", "Al193": "H194 1.58, H196 2.02, F178 1.84, C199 1.93, C195 2.22", "H194": "Al193 1.58"}, "bader_charges_e": {"Al18": 2.66, "F178": -0.91, "Al193": 2.39, "H194": -0.74, "sum over the atoms from the gas": 0.14}, "gap_eV": {"r²SCAN+rVV10": 4.8, "HSE06-D3(BJ)": 5.69}, "dipole_e_Å": 0.62, "other_bonds_since_the_reactants": "Al17–C195 and Al193–H196 formed"}, {"state": "saddle 1", "is": "a saddle", "energy_eV": -0.76, "lengths_Å": {"H194–Al18": 1.99, "Al193–F178": 1.84, "Al193–H194": 1.65, "F178–Al18": 1.89}, "angles_deg": {"Al193–H194–Al18": 103, "F178–Al18–H194": 70, "H194–Al193–F178": 79, "Al18–F178–Al193": 100}, "imaginary_wavenumber_per_cm": 98, "bonded_neighbours_Å": {"Al18": "F65 1.80, F105 1.81, F117 1.87, F178 1.89, F104 1.91, F61 2.04, H194 1.99", "F178": "Al193 1.84, Al18 1.89", "Al193": "H194 1.65, F178 1.84, C199 1.93, C195 1.99", "H194": "Al193 1.65, Al18 1.99"}, "bader_charges_e": {"Al18": 2.65, "F178": -0.92, "Al193": 2.41, "H194": -0.77}, "gap_eV": {"r²SCAN+rVV10": 4.66, "HSE06-D3(BJ)": 5.55}, "dipole_e_Å": 0.59}, {"state": "intermediate 1", "is": "a minimum", "energy_eV": -2.55, "lengths_Å": {"H194–Al18": 1.64, "Al193–F178": 1.81, "Al193–H194": 1.77, "F178–Al18": 3.41}, "bonded_neighbours_Å": {"Al18": "H194 1.64, F104 1.80, F65 1.82, F105 1.83, F117 1.84, F61 1.84", "F178": "Al16 1.79, Al193 1.81", "Al193": "H194 1.77, F178 1.81, C195 1.93, C199 1.94", "H194": "Al18 1.64, Al193 1.77"}, "bader_charges_e": {"Al18": 2.62, "F178": -0.91, "Al193": 2.41, "H194": -0.8}, "gap_eV": {"r²SCAN+rVV10": 4.36, "HSE06-D3(BJ)": 5.26}, "dipole_e_Å": 0.48, "other_bonds_since_the_reactants": "Al16–F178 formed"}, {"state": "saddle 2", "is": "a saddle", "energy_eV": -2.1, "lengths_Å": {"H194–Al18": 1.64, "Al193–F178": 1.79, "Al193–H194": 2.26, "F178–Al18": 3.35}, "angles_deg": {"Al193–H194–Al18": 130, "F178–Al18–H194": 48, "H194–Al193–F178": 77, "Al18–F178–Al193": 81}, "imaginary_wavenumber_per_cm": 124, "bonded_neighbours_Å": {"Al18": "H194 1.64, F65 1.82, F104 1.82, F105 1.84, F117 1.87, F61 1.90", "F178": "Al16 1.79, Al193 1.79", "Al193": "F178 1.79, C195 1.93, C199 1.96", "H194": "Al18 1.64"}, "bader_charges_e": {"Al18": 2.6, "F178": -0.91, "Al193": 2.41, "H194": -0.76}, "gap_eV": {"r²SCAN+rVV10": 4.57, "HSE06-D3(BJ)": 5.46}, "dipole_e_Å": 0.63, "other_bonds_since_the_reactants": "Al16–F178 formed"}, {"state": "the path's end", "is": "a minimum", "energy_eV": -2.87, "lengths_Å": {"H194–Al18": 1.57, "Al193–F178": 1.81, "Al193–H194": 3.88, "F178–Al18": 3.53}, "bonded_neighbours_Å": {"Al18": "H194 1.57, F104 1.84, F105 1.87, F117 1.87, F65 1.87, F61 1.94", "F178": "Al16 1.79, Al193 1.81", "Al193": "F178 1.81, F183 1.85, C195 1.93, C199 1.94", "H194": "Al18 1.57"}, "bader_charges_e": {"Al18": 2.58, "F178": -0.91, "Al193": 2.46, "H194": -0.74}, "gap_eV": {"r²SCAN+rVV10": 4.27, "HSE06-D3(BJ)": 5.18}, "dipole_e_Å": 0.53, "other_bonds_since_the_reactants": "Al16–F178 and F183–Al193 formed"}, {"state": "the surface after the step", "is": "a minimum", "lengths_Å": {"H194–Al18": 1.57}, "stiff_vibrations_per_cm": [1964], "bonded_neighbours_Å": {"Al18": "H194 1.57, F65 1.85, F117 1.86, F105 1.87, F104 1.88, F61 1.94", "H194": "Al18 1.57"}, "bader_charges_e": {"Al18": 2.58, "H194": -0.74}, "gap_eV": {"r²SCAN+rVV10": 5.23, "HSE06-D3(BJ)": 6.16}, "band_edges_from_the_vacuum_eV": {"r²SCAN+rVV10": {"highest_filled": -8.51, "lowest_empty": -3.28}, "HSE06-D3(BJ)": {"highest_filled": -9.17, "lowest_empty": -3.02}}, "dipole_e_Å": 0.14}, {"state": "the leaving gas", "is": "a molecule of AlC₂H₆F", "lengths_Å": {"Al193–F178": 1.66}, "bonded_neighbours_Å": {"F178": "Al193 1.66", "Al193": "F178 1.66, C195 1.94, C199 1.94"}, "bader_charges_e": {"F178": -0.89, "Al193": 2.41}, "homo_lumo_gap_eV": {"r²SCAN+rVV10": 6.15, "HSE06-D3(BJ)": 6.69}}]}, "structures": {"about": "Positions in Å of the reacting groups and the atoms that hold them, with the vacuum along +z. The minima and saddles are r²SCAN+rVV10's. The slab is periodic in its plane, so two bonded atoms may be printed a cell apart.", "the path's start": "Al16 10.91 3.90 14.53; Al17 7.36 0.35 14.82; Al18 10.85 0.38 14.81; F61 11.15 0.01 13.04; F65 12.62 0.09 15.11; F104 11.23 2.15 14.54; F105 9.16 0.68 14.39; F117 10.52 -1.39 15.11; F178 10.64 0.70 16.55; F183 14.09 4.27 16.49; Al193 9.71 0.13 18.04; H194 10.20 -1.35 18.25; C195 7.89 0.12 16.77; H196 8.54 -0.75 16.64; H197 7.08 -0.10 17.45; H198 8.30 1.12 16.91; C199 9.70 1.58 19.31; H200 10.71 1.80 19.67; H201 9.29 2.50 18.91; H202 9.11 1.32 20.20", "saddle 1": "Al16 10.92 3.85 14.49; Al17 7.33 0.39 14.69; Al18 10.83 0.43 15.05; F61 11.08 0.03 13.07; F65 12.61 0.16 15.21; F104 11.23 2.13 14.26; F105 9.10 0.66 14.61; F117 10.48 -1.40 14.93; F178 10.56 1.69 16.44; F183 14.14 4.29 16.50; Al193 9.91 0.57 17.75; H194 10.76 -0.49 16.82; C195 7.99 0.34 17.30; H196 7.89 -0.46 16.54; H197 7.36 -0.05 18.10; H198 7.54 1.30 17.01; C199 10.58 1.03 19.50; H200 11.67 1.12 19.51; H201 10.17 1.99 19.84; H202 10.31 0.29 20.25", "saddle 2": "Al16 10.98 3.84 14.67; Al17 7.31 0.42 14.55; Al18 10.87 0.42 14.91; F61 10.99 -0.06 13.07; F65 12.64 -0.01 14.96; F104 11.20 2.08 14.25; F105 9.06 0.62 14.66; F117 10.53 -1.39 15.20; F178 11.49 3.39 16.32; F183 13.99 3.94 16.53; Al193 12.32 2.34 17.52; H194 10.91 0.91 16.47; C195 11.49 2.91 19.17; H196 11.54 2.13 19.94; H197 11.99 3.79 19.57; H198 10.44 3.18 19.03; C199 13.78 1.03 17.53; H200 14.72 1.36 17.08; H201 14.02 0.89 18.59; H202 13.51 0.03 17.18", "the path's end": "Al16 10.99 3.83 14.71; Al17 7.30 0.42 14.52; Al18 10.81 0.41 14.93; F61 11.07 -0.04 13.07; F65 12.65 0.07 15.11; F104 11.24 2.09 14.32; F105 9.04 0.63 14.40; F117 10.51 -1.42 15.14; F178 11.50 3.55 16.40; F183 14.06 4.20 16.48; Al193 12.76 3.70 17.70; H194 10.54 0.78 16.44; C195 12.34 5.28 18.72; H196 13.14 5.55 19.41; H197 12.14 6.15 18.09; H198 11.44 5.13 19.33; C199 13.28 1.91 18.26; H200 14.37 1.79 18.26; H201 12.94 1.67 19.27; H202 12.87 1.14 17.60"}, "notes_on_the_results": {"doubts": ["DFT also converged a saddle 1.04 eV lower, on a proposed path that it didn't follow. That may belong to only a part of the step or lead to a poorer product, or the barrier may be that much lower."]}, "run_times": ["search for a molecule's low forms with the learned potential OrbMol-v2, 2 runs (10 atoms): 14 to 18 s each on 8 vCPUs (AMD EPYC, Intel Xeon).", "search for the step's paths with the learned potential PET-MAD and D3(BJ) (202 atoms): 28,013 s on 16 vCPUs (AMD EPYC).", "r²SCAN+rVV10 relaxation, with the learned potential PET-MAD choosing the steps, 8 runs (192 to 202 atoms): 76 to 395 s each on 16 vCPUs (AMD EPYC, Intel Xeon).", "r²SCAN+rVV10 single point, with a search for lower electronic states, 13 runs (192 to 202 atoms): 75 to 304 s each on 16 vCPUs (AMD EPYC, AMD EPYC 9755, Intel Xeon).", "r²SCAN+rVV10 relaxation of a molecule in the DFT code, with the learned potential PET-MAD choosing the steps, 3 runs (10 atoms): 21 to 34 s each on 8 vCPUs (AMD EPYC).", "r²SCAN+rVV10 single point of a molecule in the DFT code, with a search for lower electronic states, 5 runs (10 atoms): 26 to 62 s each on 8 vCPUs (AMD EPYC).", "r²SCAN+rVV10 search for saddles and their ends in the DFT code, with the learned potential PET-MAD choosing the steps (202 atoms): 3,401 s on 16 vCPUs (AMD EPYC).", "rev-vdW-DF2 single point of a molecule in the DFT code, with a search for lower electronic states, 4 runs (10 atoms): 22 to 37 s each on 8 vCPUs (AMD EPYC, AMD EPYC 9755).", "RPBE single point of a molecule in the DFT code, with a search for lower electronic states, 4 runs (10 atoms): 12 to 24 s each on 8 vCPUs (AMD EPYC, AMD EPYC 9755).", "HSE06-D3(BJ) single point of a molecule in the DFT code, with a search for lower electronic states, 4 runs (10 atoms): 26 to 53 s each on 8 vCPUs (AMD EPYC, AMD EPYC 9755).", "ωB97M-V single point of a molecule in the DFT code, with a search for lower electronic states, 3 runs (10 atoms): 65 to 128 s each on 8 vCPUs (AMD EPYC, AMD EPYC 9755).", "rev-vdW-DF2 single point, with a search for lower electronic states, 4 runs (192 to 202 atoms): 48 to 147 s each on 16 vCPUs (AMD EPYC, AMD EPYC 9755).", "RPBE single point, with a search for lower electronic states, 4 runs (192 to 202 atoms): 39 to 98 s each on 16 vCPUs (AMD EPYC, AMD EPYC 9755).", "HSE06-D3(BJ) single point, with a search for lower electronic states, 2 runs (192 to 202 atoms): 21 to 30 s each on one H100.", "ωB97M-V single point, with a search for lower electronic states, 3 runs (192 atoms): 36 to 45 s each on one H200.", "rev-vdW-DF2 single points on 6 structures in the DFT code, with a search for lower electronic states (202 atoms): 834 s on 16 vCPUs (AMD EPYC 9755).", "RPBE single points on 6 structures in the DFT code, with a search for lower electronic states (202 atoms): 515 s on 16 vCPUs (Intel Xeon).", "HSE06-D3(BJ) single points on 6 structures in the DFT code, with a search for lower electronic states (202 atoms): 113 s on one H100.", "ωB97M-V single points on 6 structures in the DFT code, with a search for lower electronic states (202 atoms): 284 s on one H100.", "r²SCAN+rVV10 force constants by finite differences in the DFT code, 8 runs (192 to 202 atoms): 500 to 2,807 s each on 16 vCPUs (AMD EPYC, Intel Xeon 6975P-C, Intel Xeon Platinum 8259CL).", "r²SCAN+rVV10 force constants by finite differences in the DFT code, 2 runs (10 atoms): 249 to 384 s each on 8 vCPUs (AMD EPYC, AMD EPYC 9755).", "ωB97M-V single point, with a search for lower electronic states (202 atoms): 51 s on one H100.", "search for bound states with the learned potential PET-MAD and D3(BJ) (202 atoms): 511 s on 16 vCPUs (Intel Xeon).", "HSE06-D3(BJ) single point, with a search for lower electronic states, 2 runs (192 atoms): 16 s each on one H200.", "search for low forms with the learned potential PET-MAD and D3(BJ) (192 atoms): 1,843 s on 16 vCPUs (AMD EPYC).", "r²SCAN+rVV10 relaxation of a molecule in the DFT code, with the learned potential OrbMol-v2 choosing the steps, 2 runs (10 atoms): 28 to 42 s each on 16 vCPUs (AMD EPYC).", "a run of the DFT code that needed more memory (10 atoms): 49 s on 8 vCPUs (AMD EPYC).", "ωB97M-V single point of a molecule in the DFT code, with a search for lower electronic states (10 atoms): 19 s on one H200."]}